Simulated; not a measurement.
{"formula": "LiSr3RhO6", "space_group": "R-3c", "property": "relaxed structure and formation energy", "method": {"name": "r²SCAN", "program": "dft", "known_error": "On oxides and halides in our tests, it missed measured formation enthalpies by 0.07 eV per atom and volumes by 1% on average. Its competing phases and elements may have used any of our builds. Put on one zero, their energies agreed within 0.13 meV per atom in nine of ten, but about one magnetic run in fifty ended in another state."}, "notes": ["A learned potential took the relaxation's first steps, and DFT finished it. No distortion of lower symmetry was looked for, except any that an order of spins or orbitals brings, so the crystal may be unstable against one.", "The hull is built from a list of measured and predicted phases of these elements, in the same method. Most of those were relaxed by a learned potential and then loosely by DFT, which in a few left the potential's cell as it was.", "In our tests the cohesive energies of 22 transition metals missed by 0.4 eV per atom on average, and a compound carries its elements' errors in proportion.", "The states at the Fermi level are averaged over about 0.1 eV.", "The formation energy is relative to bcc Li, fcc Sr (ferromagnetic in r²SCAN, unlike the real metal; the moments lower that metal by about 8 meV per Sr atom), fcc Rh and O₂ molecules.", "Our list of phases has no other structure of this formula, so none was compared.", "Without a U, r²SCAN can turn an insulating oxide or halide with moments into a metal.", "The calculation leaves out spin–orbit coupling, which is strong on Rh, and can change or remove the moments, and with them the order and any gap.", "r²SCAN can give a metal moments that are too large, or that the real one lacks, and can choose the wrong order."], "caution": "Some of these results are doubtful; see the notes after them.", "structure": {"cell": {"a": 9.609, "c": 11.08}, "sites": [["Li", "6a", 0, 0, 0.25], ["Sr", "18e", 0.3608, 0, 0.25], ["Rh", "6b", 0, 0, 0], ["O", "36f", 0.0215, 0.1745, 0.3942]], "relaxed_in": "r²SCAN", "before_relaxation": {"source": "a guess, made by putting other elements into another crystal's structure, and relaxing or resizing it with learned potentials", "space_group": "R-3c", "cell": {"a": 9.586, "c": 11.073}, "sites": [["Li", "6a", 0, 0, 0.25], ["Sr", "18e", 0.3614, 0, 0.25], ["Rh", "6b", 0, 0, 0], ["O", "36f", 0.0204, 0.1744, 0.3935]]}}, "values": {"formation_energy_eV_per_atom": -2.305, "energy_above_hull_meV_per_atom": 0, "cohesive_energy_eV_per_atom": 4.98, "band_gap_eV": 0.0, "states_at_fermi_level_per_eV_per_atom": 0.2, "unenhanced_sommerfeld_coefficient_mJ_per_K2_per_mol_of_atoms": 0.48, "density_g_per_cm3": 5.27, "volume_Å3_per_atom": 13.42, "magnetic_order": "ferromagnetic", "kind_of_order_is_decided_in_this_method": true, "net_moment_μB_per_formula_unit": 2.0, "dimensions_of_bonding": 3, "is_polar": false, "nearest_neighbours_Å": {"Rh–O": 1.97, "Li–O": 2.25, "Sr–O": 2.48}, "neighbours": {"Li": "6 O at 2.25 Å [distorted LiO₆ trigonal prism]", "Sr": "8 O at 2.48 to 2.74 Å", "Rh": "6 O at 1.97 Å [RhO₆ octahedron]", "O": "1 Rh at 1.97 Å, 1 Li at 2.25 Å and 4 Sr at 2.48 to 2.74 Å"}, "shortest_distances_of_other_pairs_Å": {"Li–Rh": 2.77, "Sr–Rh": 3.21, "Li–Sr": 3.47, "Sr–Sr": 3.59}, "lowest_mixture_of_other_formulas": [{"formula": "LiSr4Rh2O9", "space_group": "P321", "share_of_atoms": 0.727, "formation_energy_eV_per_atom": -2.171, "structure_is_by_analogy": true}, {"formula": "SrO", "space_group": "Fm-3m", "share_of_atoms": 0.136, "formation_energy_eV_per_atom": -2.976, "structure_is_from": "the Materials Project"}, {"formula": "Li2O", "space_group": "Fm-3m", "share_of_atoms": 0.068, "formation_energy_eV_per_atom": -1.982, "structure_is_from": "the Materials Project"}, {"formula": "SrO2", "space_group": "C2/c", "share_of_atoms": 0.068, "formation_energy_eV_per_atom": -2.097, "structure_is_from": "OQMD"}], "energy_above_that_mixture_meV_per_atom": -42}, "notes_on_the_results": {"notes": ["Through its 6 O, Li shares faces with 2 Rh, edges with 9 Sr, and corners with 6 Sr. Through its 8 O, Sr shares faces with 4 Sr and 2 Rh, edges with 3 Li and 4 Sr, and corners with 2 Li, 4 Sr and 2 Rh. Through its 6 O, Rh shares faces with 2 Li and 6 Sr, and corners with 6 Sr.", "The SrO₂ in the mixture lies 9 meV per atom below a measured form, which is in space group I4/mmm (COD 1010114).", "The relaxed crystal is itself among the listed phases, one built by analogy with a form of LiSr₃IrO₆.", "The gap depends on the magnetic order: on the k-points of the final runs in r²SCAN, an order with opposed spins at +8.0 meV per Rh has a gap of about 0.3 eV, where the given order has none.", "A distortion to a lower symmetry strains the crystal by up to 1.3% and shifts atoms by up to 0.07 Å, which is averaged out in the structure that is given. Before that averaging, Rh has 6 O (2 at 1.93 and 4 at 1.99 Å)."]}, "run_times": {"relaxation_and_ground_state": ["The learned potential PET-MAD, first guess at the structure, which DFT may not use (22 atoms): 12 s on 4 vCPUs (AMD EPYC).", "r²SCAN single point, 3 runs (22 atoms): from 16 s (108 k-points, light settings) to 27 s (80 k-points, spin-polarised, light settings) on 4 vCPUs (Intel Xeon), summing to 64 s.", "r²SCAN single point, 19 runs (spin-polarised): from 8 s (22 atoms, 108 k-points, light settings) to 3.9 min (44 atoms, 216 k-points) on 16 vCPUs (Intel Xeon), summing to 19 min.", "r²SCAN relaxation, 7 runs (spin-polarised): from 23 s (22 atoms, 128 k-points, 5 steps) to 17 min (44 atoms, 216 k-points, 5 steps) on 16 vCPUs (Intel Xeon), summing to 36 min.", "r²SCAN single point (22 atoms, 108 k-points, spin-polarised, light settings): 25 s on 16 vCPUs (Intel Xeon).", "r²SCAN single point with band energies, 2 runs (22 atoms, 320 k-points, spin-polarised): 69 s (bands at 17 k-points) and 3.0 min (bands at 228 k-points) on 16 vCPUs (Intel Xeon).", "Together these used 16 vCPU-hours."]}}